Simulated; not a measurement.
{"formula": "ScPdGa2", "space_group": "Cmcm", "property": "orbital make-up of the electronic states", "method": {"name": "r²SCAN, with Löwdin's projections of the states", "program": "our DFT code", "known_error": "In our tests on 61 crystals, our DFT code and VASP agreed within 0.05 eV on a centre and 1 point on a share nine times in ten, but another choice of orbitals often changes a share by 10 to 60% of itself, and typically moves a centre by 0.1 eV, or by 0.3 for an early metal's d and 0.7 for a metal's p."}, "notes": ["Our DFT code projects the states on free atoms' orbitals, made orthogonal by Löwdin's method, and our own script averages over energy, so counts and shares are approximate.", "A shell's centre is the mean energy of the middle 80% of its filled states, over all its element's atoms, and its marks are the means around their 10% and 90% points. Its count includes its share of the bonds, so a formally empty shell has one too.", "Energies are from the Fermi level, and states are counted down to −12 eV, or −17 for Sc 3d, Ga 4s and Ga 4p. A shell may have gaps between its marks, so its centre is a mean and needn't be a level. Weight in a distant band can pull a mark far out, and the centre too.", "Densities of states are of both spins, and are converged to about 5%, except beside narrow peaks and in dips. Those at the Fermi level are averaged over about 0.1 eV, so beside a steep edge they take in its tail.", "The rest of the states lies in shells that aren't named, such as most elements' outer s, or in no orbital, as between the atoms. Most metals' empty p shells aren't projected on, so their neighbours' counts and shares take in part of that weight.", "The d shell of Sc is wide enough to take in part of the neighbours' states, so its weight in the filled states and at the Fermi level can be too high."], "structure": {"cell": {"a": 4.252, "b": 9.793, "c": 6.449}, "sites": [["Sc", "4c", 0, 0.0842, 0.25], ["Pd", "4c", 0, 0.7982, 0.25], ["Ga", "8f", 0, 0.3725, 0.0496]], "relaxed_in": "r²SCAN", "starting_structure": "a calculated one from the Alexandria database"}, "values": {"filled_shells": {"Sc 3d": {"electrons_per_atom": 1.8, "centre_eV": -1.94, "lower_mark_eV": -5.9, "upper_mark_eV": -0.2}, "Pd 4d": {"electrons_per_atom": 9.2, "centre_eV": -3.78, "lower_mark_eV": -5.2, "upper_mark_eV": -2.3}, "Ga 4s": {"electrons_per_atom": 1.1, "centre_eV": -6.88, "lower_mark_eV": -9.4, "upper_mark_eV": -2.1}, "Ga 4p": {"electrons_per_atom": 2.4, "centre_eV": -3.15, "lower_mark_eV": -7.4, "upper_mark_eV": -0.6}}, "states_at_the_fermi_level_per_eV_per_atom": 0.4, "mean_states_per_eV_per_atom_in_ranges_from_the_fermi_level": {"−1.5 to 0 eV": 0.53, "−0.3 to 0 eV": 0.44, "0 to 0.3 eV": 0.33, "0 to 1.5 eV": 0.41}, "shares_at_the_fermi_level_percent": {"Sc 3d": 49, "Ga 4p": 32, "Pd 4d": 10, "Ga 4s": 3, "the rest": 5}, "states_at_the_fermi_level_per_eV_per_atom_of_its_element": {"Sc 3d": 0.78, "Pd 4d": 0.16, "Ga 4s": 0.025, "Ga 4p": 0.26}}, "ground_state": {"method": "r²SCAN", "program": "our DFT code", "energy_above_hull_meV_per_atom": 0, "magnetic_order": "none"}, "notes_on_the_results": {"notes": ["Within 1.5 eV of the Fermi level the density of states, per eV and atom and averaged over about 0.1 eV, is highest (0.64) at −1.25 eV. Within 1.5 eV of the Fermi level it is lowest (0.18) at +0.55 eV."]}, "run_times": {"this_property": ["Our DFT code, r²SCAN single point with density of states (8 atoms, 486 k-points, 2,890-point k-mesh for the density of states): 27 s on 16 vCPUs (AMD EPYC)."]}}